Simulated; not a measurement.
{"formula": "BaZnAsF", "space_group": "P4/nmm", "property": "point defect", "of": {"defect": "F vacancy"}, "method": {"name": "HSE06 supercell at one k-point, with the atoms held where r²SCAN left them after a search in PBEsol, and corrected for its size", "program": "VASP 6.6.1, with our DFT code for the band gap and the permittivities, and pydefect 0.10.1 for the correction", "known_error": "Seven anion vacancies' levels were 0.5 eV from measured ones on average."}, "notes": ["Charges from +1 to −1 were calculated, in a supercell of 48 atoms whose images lie 9.5 Å apart. There, at one mean-value k-point, away from Γ, VASP relaxed five defect structures with PBEsol, and then, with r²SCAN, the best at each charge that the defect held. A relaxation stops, often at its first step in the second functional, once it is predicted to gain under 4 meV more in the first or 8 meV in the second, and that gain is counted. One that runs out of steps may have up to 50 meV left. The size correction (after Kumagai and Oba) uses a static permittivity of 13.5 to 17.8 by axis.", "A shallow level's depth isn't the hybrid's own, since the model takes its mass and permittivity from the study in r²SCAN."], "caution": "Some of these results are doubtful; see the notes after them.", "values": {"host_band_gap_eV": 1.01, "stable_charges": [1, 0], "transition_levels": [{"charges": "+1/0", "above_valence_band_eV": 0.99, "below_conduction_band_eV": 0.01, "kind": "shallow donor"}]}, "structure": {"origin_choice": 2, "cell": {"a": 4.234, "c": 9.566}, "sites": [["Ba", "2c", 0.25, 0.25, 0.3366], ["Zn", "2a", 0.75, 0.25, 0], ["As", "2c", 0.25, 0.25, 0.8455], ["F", "2b", 0.75, 0.25, 0.5]], "relaxed_in": "r²SCAN", "starting_structure": "a calculated one from the Materials Project"}, "ground_state": {"method": "r²SCAN", "program": "our DFT code", "energy_above_hull_meV_per_atom": 0, "magnetic_order": "none"}, "notes_on_the_results": {"notes": ["VASP then ran HSE06 on two of the defect's structures and on the perfect cell, with the atoms held. Those are the states that were stable in r²SCAN or might become so, and the hybrid hasn't tested any other charge. The valence-band top is the perfect cell's highest level, moved by r²SCAN's step from its k-point to the true top, and the gap of 1.0 eV is HSE06's by our DFT code.", "As the Fermi level rises through the gap, the defect's charge goes from +1 to 0. (+1/0) is shallow: no deeper state of its electron was found, and a hydrogen-like model with a calculated band mass of 0.23 free-electron masses binds it by roughly 0.012 eV. No negative state was found to be stable in the gap.", "Counting from the valence-band top, the study from r²SCAN's energies, in the same gap, has (+1/0) shallow, about 0.012 eV from the conduction-band bottom by a hydrogen-like model.", "At a charge of +1, its 4 nearest Ba (at first 2.63 Å away) move about 0.15 Å outwards, and its 4 nearest F (at first 2.99 Å away) move about 0.15 Å inwards.", "In HSE06 some of the charge is in a band at a charge of 0, so that state is left out.", "These further numbers aren't settled. A state at a charge of 0 isn't counted, since some of the charge is in a band. If it is counted, then by HSE06's own states, at +1 and 0, (+1/0) lies 0.55 eV inside the conduction band. The energy of so spread an electron depends on the cell. At its one k-point, the perfect crystal's lowest empty level lies 0.90 eV above the conduction-band bottom, and the electron gains up to 0.13 eV by exchange with itself.", "The remaining notes are on the crystal's structure and ground state.", "At its size, the gap in r²SCAN is typically 20 to 40% too narrow, by our tests, and can be under half the real one."]}, "run_times": {"this_property": ["Our DFT code, r²SCAN single point (8 atoms, 64 k-points): 8 s on 4 vCPUs (AMD EPYC).", "Our DFT code, HSE06 single point (8 atoms, 147 k-points): 38 s on 16 vCPUs (AMD EPYC).", "Our DFT code, r²SCAN single point with band energies (8 atoms, 147 k-points, bands at 4 k-points): 7 s on 4 vCPUs (AMD EPYC).", "Our DFT code, r²SCAN DFPT Γ-point phonons, permittivity and Born charges with their ground state (8 atoms, 256 k-points, further k-points of its own for the field's response): 78 s on 16 vCPUs (AMD EPYC).", "pydefect, finite-size charge corrections, 5 runs: 2 to 3 s each on 4 vCPUs (AMD EPYC), summing to 13 s.", "Its runs, timed or not, include those on the perfect crystal, and the semilocal search for the defect's structures."]}}